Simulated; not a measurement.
{"formula": "Co2PdGa3", "space_group": "P4/mmm", "property": "orbital make-up of the electronic states", "method": {"name": "r²SCAN, with Löwdin's projections of the states", "program": "our DFT code", "known_error": "In our tests on 61 crystals, our DFT code and VASP agreed within 0.05 eV on a centre and 1 point on a share nine times in ten, but another choice of orbitals often changes a share by 10 to 60% of itself, and typically moves a centre by 0.1 eV, or by 0.3 for an early metal's d and 0.7 for a metal's p."}, "notes": ["Our DFT code projects the states on free atoms' orbitals, made orthogonal by Löwdin's method, and our own script averages over energy, so counts and shares are approximate.", "A shell's centre is the mean energy of the middle 80% of its filled states, over all its element's atoms, and its marks are the means around their 10% and 90% points. Its count includes its share of the bonds, so a formally empty shell has one too.", "Energies are from the Fermi level, and states are counted down to −12 eV, or −17 for Ga 4s and Ga 4p. A shell may have gaps between its marks, so its centre is a mean and needn't be a level. Weight in a distant band can pull a mark far out, and the centre too.", "Densities of states are of both spins, and are converged to about 5%, except beside narrow peaks and in dips. Those at the Fermi level are averaged over about 0.1 eV, so beside a steep edge they take in its tail.", "The rest of the states lies in shells that aren't named, such as most elements' outer s, or in no orbital, as between the atoms. Most metals' empty p shells aren't projected on, so their neighbours' counts and shares take in part of that weight.", "The remaining notes are on the crystal's structure and ground state.", "r²SCAN puts the magnetic metals Cr, Fe and Co too low in energy beside many of their compounds, so one that has been made can seem unstable, most of all where that element is among its competing phases.", "r²SCAN can give a metal moments that are too large, or that the real one lacks, and can choose the wrong order."], "values": {"filled_shells": {"Co 3d": {"electrons_per_atom": 8.0, "centre_eV": -1.85, "lower_mark_eV": -3.9, "upper_mark_eV": -0.7}, "Pd 4d": {"electrons_per_atom": 9.3, "centre_eV": -3.86, "lower_mark_eV": -5.9, "upper_mark_eV": -2.0}, "Ga 4s": {"electrons_per_atom": 1.0, "centre_eV": -7.83, "lower_mark_eV": -10.7, "upper_mark_eV": -3.9}, "Ga 4p": {"electrons_per_atom": 2.3, "centre_eV": -4.56, "lower_mark_eV": -9.0, "upper_mark_eV": -1.2}}, "states_at_the_fermi_level_per_eV_per_atom": 0.35, "mean_states_per_eV_per_atom_in_ranges_from_the_fermi_level": {"−1.5 to 0 eV": 0.92, "−0.3 to 0 eV": 0.39, "0 to 0.3 eV": 0.32, "0 to 1.5 eV": 0.37}, "shares_at_the_fermi_level_percent": {"Co 3d": 51, "Ga 4p": 27, "Pd 4d": 10, "Ga 4s": 4, "the rest": 8}, "states_at_the_fermi_level_per_eV_per_atom_of_its_element": {"Co 3d": 0.54, "Pd 4d": 0.22, "Ga 4s": 0.03, "Ga 4p": 0.19}}, "structure": {"cell": {"a": 2.929, "c": 8.836}, "sites": [["Co", "2g", 0, 0, 0.3395], ["Pd", "1a", 0, 0, 0], ["Ga", "1d", 0.5, 0.5, 0.5], ["Ga", "2h", 0.5, 0.5, 0.1887]], "relaxed_in": "r²SCAN", "starting_structure": "a calculated one from the Alexandria database"}, "ground_state": {"method": "r²SCAN", "program": "our DFT code", "energy_above_hull_meV_per_atom": 41, "magnetic_order": "ferromagnetic"}, "notes_on_the_results": {"notes": ["Within 1.5 eV of the Fermi level the density of states, per eV and atom and averaged over about 0.1 eV, is highest (1.65) at −1.45 eV. It stays above half of that from −2.18 to −0.63 eV, which reaches beyond those 1.5 eV. Within 1.5 eV of the Fermi level it is lowest (0.27) at +0.55 eV."]}, "run_times": {"this_property": ["Our DFT code, r²SCAN single point with density of states (6 atoms, 576 k-points, 3,872-point k-mesh for the density of states, spin-polarised): 21 s on 16 vCPUs (AMD EPYC)."]}}